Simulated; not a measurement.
{"formula": "BaRh2Ge4S6", "space_group": "Pbca", "property": "point defect", "of": {"defect": "Ba vacancy"}, "method": {"name": "r²SCAN supercell at one k-point, searched from several starting structures in PBEsol, corrected for its size, and set against HSE06's band edges", "program": "VASP 6.6.1, with our DFT code for the band edges and the permittivity, and pydefect 0.10.1 for the correction"}, "notes": ["Charges from +2 to −2 were calculated, in a supercell of 104 atoms whose images lie 8.4 Å apart. There, at one mean-value k-point, away from Γ, VASP relaxed 14 defect structures with PBEsol, and then, with r²SCAN, the best at each charge that the defect held. A relaxation stops, often at its first step in the second functional, once it is predicted to gain under 4 meV more in the first or 8 meV in the second, and that gain is counted. One that runs out of steps may have up to 50 meV left. The size correction (after Kumagai and Oba) uses a static permittivity of 16.2 to 18.6 by axis.", "Two or more of the vacancy's holes can bond the anions around it in many ways, and the search began from few of those. In our tests on cations' vacancies a wider one lowered some states by over 1 eV, and changed the stable charges of 25 of 38, mostly by adding a positive one low in the gap. So at the charges that hold that many holes the energy may be too high, and a stable charge or a level may be missing or wrong. Whether a charge more positive than −1 is stable isn't known, since that turns on an energy that this method can't give.", "The remaining notes are on the crystal's structure and ground state.", "The gap in r²SCAN is typically 20 to 30% too narrow, by our tests."], "caution": "Some of these results are doubtful; see the notes after them.", "values": {"host_band_gap_eV": 2.06, "stable_charges": [-1, -2], "further_charges_may_be_stable": true, "transition_levels": [{"charges": "-1/-2", "above_valence_band_eV": null, "below_conduction_band_eV": null}], "formation_energy_with_fermi_level_at_valence_band_top_eV": {"-1": null, "-2": 2.89}, "formation_energy_with_fermi_level_in_mid_gap_eV": 0.83, "growth_for_these_energies": {"favours_the_defect": "most", "chemical_potentials_from_elements_at_0_K_eV": {"Ba": -5.06}, "in_equilibrium_with": ["the phases into which the crystal would decompose, in its place", "solid BaGeS₃ from the Materials Project", "solid Rh₂Ge₃S₃ from the Materials Project", "solid Rh₂S₃ from the Materials Project", "solid BaGe₂S₅ from the Materials Project"]}, "opposite_growth": {"chemical_potentials_from_elements_at_0_K_eV": {"Ba": -4.64}, "in_equilibrium_with": ["the phases into which the crystal would decompose, in its place", "elemental Ge", "solid BaGeS₃ from the Materials Project", "solid Ba₂GeS₄ (structure by analogy)"], "adds_to_formation_energy_eV": 0.41}}, "structure": {"cell": {"a": 5.93, "b": 29.333, "c": 5.989}, "sites": [["Ba", "4a", 0, 0, 0], ["Rh", "8c", 0.0126, 0.2005, 0.4953], ["Ge", "8c", 0.0815, 0.6234, 0.9187], ["Ge", "8c", 0.1101, 0.6841, 0.3799], ["S", "8c", 0.0041, 0.5516, 0.0044], ["S", "8c", 0.0119, 0.1135, 0.9625], ["S", "8c", 0.1258, 0.2233, 0.8813]], "relaxed_in": "r²SCAN", "starting_structure": "a measured one from the Crystallography Open Database"}, "ground_state": {"method": "r²SCAN", "program": "our DFT code", "energy_above_hull_meV_per_atom": 13, "magnetic_order": "none"}, "notes_on_the_results": {"notes": ["Aligned by the mean electrostatic potential, HSE06's valence-band top lies 0.27 eV below r²SCAN's, and its conduction-band bottom 0.20 eV above r²SCAN's, whose gap is 1.59 eV with the supercell's settings. Unless it is said below, a deep level stays put while those edges move, so its depth changes by that edge's shift.", "The level (−1/−2) isn't settled: at a charge of −1, its hole might trap itself in so polar a crystal, and no distortion that would trap it was calculated. It isn't known whether the defect can turn positive.", "At a charge of −2, its 10 nearest S (at first 3.31 to 3.38 Å away) move about 0.05 Å outwards.", "These energies put the crystal 13 meV per atom above its competing phases of other formulas, which is within the functional's error, so it is taken as level with them, which narrows the chemical potentials' range or fixes them.", "These further numbers aren't settled. A state at a charge of −1 isn't counted, since a carrier might trap itself more deeply. If it is counted, then by r²SCAN's own states, at +1, 0, −1 and −2, (0/−1) lies 0.13 eV inside the valence band, and (−1/−2) lies 0.11 eV inside the valence band. A carrier in a wide orbital is counted from its band edge there, and moves with it from r²SCAN to HSE06. The energy of so spread a hole depends on the cell. At its one k-point, the perfect crystal's highest filled level lies 0.26 eV below the valence-band top.", "These numbers aren't settled, and are only for information. With the Fermi level at the valence-band top, the formation energy came out at 2.75 eV or less at a charge of 0 and 2.78 eV or less at −1. A bound isn't a run's energy, but that of the next charge with a weakly bound carrier added.", "With the Fermi level less than 0.61 eV below the conduction-band bottom its energy is below zero, so it would form until it had pushed the Fermi level back."], "on_the_method": {"known_error": "This sort of defect wasn't checked systematically, but donors' levels deeper than 0.1 eV were 0.4 eV from measured ones on average, and anion vacancies' 0.6 eV; formation energies were 0.5 eV off for Schottky and Frenkel pairs, nearly all in halides, and a like calculation of neutral oxygen vacancies was 0.8 eV off."}}, "run_times": {"this_property": ["Our DFT code, r²SCAN single point (52 atoms, 18 k-points): 15 s on 16 vCPUs (AMD EPYC).", "Our DFT code, HSE06 single point with band energies (52 atoms, 9 k-points, bands at 2 k-points): 5.7 min on 32 vCPUs (AMD EPYC).", "Our DFT code, r²SCAN single point with band energies (52 atoms, 25 k-points, bands at 4 k-points): 20 s on 16 vCPUs (AMD EPYC).", "Our DFT code, r²SCAN DFPT Γ-point phonons, permittivity and Born charges with their ground state (52 atoms, 25 k-points, further k-points of its own for the field's response): 12 min on 16 vCPUs (AMD EPYC).", "pydefect, finite-size charge corrections, 13 runs: 3 to 4 s each on 4 vCPUs (AMD EPYC), summing to 44 s.", "Its runs, timed or not, include those on the perfect crystal, and any on an element, but not those behind its hull of competing phases."]}}